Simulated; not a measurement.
{"formula": "ZrTiN2", "space_group": "P4/mmm", "property": "phonon spectrum", "method": {"name": "harmonic phonons by finite displacements in r²SCAN", "program": "The DFT code for the forces and phonopy 4.13 for the dynamical matrices, with our own scripts for the force constants, their interpolation and the sums", "known_error": "In our tests on crystals that r²SCAN makes metals without moments, the entropy at 298 K was typically 2% from the measured one and at worst 13% too low (13 crystals), the highest optical frequency at Γ, without any longitudinal shift, typically 4% and at worst 14% (14), and the zone's boundary wasn't tested. Those tests had phonopy's usual interpolation, and not this one, which hasn't been tested against measurement. It's least sure for the softest sound waves, which it can make too stiff or too soft, and so for the displacements, above all in layers, chains or molecules."}, "notes": ["The force constants are from frozen waves at 10 distinct wavevectors, on a superlattice that is at least 12 Å across.", "The electrons are smeared by 0.15 eV, which weakens any anomaly that comes from the Fermi surface.", "The sums over the modes are given whether or not the crystal survives to each temperature, and leave out anharmonicity, thermal expansion and the electrons' part.", "The k-points can move a metal's low modes far: in our tests a denser mesh raised one by half in one metal, and made a large imaginary one real in another.", "An instability that the Fermi surface causes between the calculated wavevectors could be missed, as could a weak one to a uniform strain.", "The Debye temperature is that of a Debye spectrum with the same mean frequency, and can lie far from the usual one, which rests on the sound waves."], "caution": "The crystal's structure or ground state is in some doubt; see the notes after the results.", "values": {"has_imaginary_modes": false, "highest_frequency_cm-1": 632, "optical_frequencies_at_gamma_cm-1": [224, 224, 270, 396, 396, 436, 566, 569, 569], "frequencies_at_zone_boundary_cm-1": {"R": [89, 134, 162, 178, 223, 267, 386, 397, 435, 593, 593, 632], "X": [90, 163, 166, 180, 262, 268, 388, 394, 432, 552, 591, 603], "Z": [141, 141, 197, 197, 204, 217, 371, 371, 425, 564, 564, 621], "A": [153, 179, 222, 222, 254, 254, 402, 404, 404, 556, 556, 614], "M": [192, 213, 213, 259, 259, 262, 423, 423, 431, 560, 560, 571]}, "dispersion_cm-1": {"(ζ, 0, 0)": {"ζ = 0": [0, 0, 0, 224, 224, 270, 396, 396, 436, 566, 568, 568], "ζ = 1/8*": [68, 69, 118, 217, 231, 262, 403, 404, 431, 566, 570, 574], "ζ = 1/4*": [117, 129, 193, 199, 236, 253, 407, 418, 418, 563, 578, 583], "ζ = 3/8*": [114, 169, 169, 188, 256, 259, 396, 402, 428, 556, 589, 594], "ζ = 1/2": [90, 163, 166, 180, 262, 268, 388, 394, 432, 552, 591, 603]}, "(ζ, ζ, 0)": {"ζ = 0": [0, 0, 0, 224, 224, 270, 396, 396, 436, 566, 568, 568], "ζ = 1/8*": [89, 90, 149, 199, 243, 259, 405, 407, 427, 564, 564, 580], "ζ = 1/4": [132, 156, 166, 216, 242, 264, 404, 407, 416, 548, 562, 591], "ζ = 3/8*": [175, 194, 209, 240, 245, 274, 411, 415, 427, 554, 572, 578], "ζ = 1/2": [192, 213, 213, 259, 259, 262, 423, 423, 431, 560, 560, 571]}, "(0, 0, ζ)": {"ζ = 0": [0, 0, 0, 224, 224, 270, 396, 396, 436, 566, 568, 568], "ζ = 1/8*": [48, 48, 88, 225, 225, 260, 395, 395, 435, 569, 569, 575], "ζ = 1/4*": [89, 89, 156, 222, 222, 238, 389, 389, 433, 569, 569, 594], "ζ = 3/8*": [123, 123, 194, 209, 209, 220, 377, 377, 428, 566, 566, 613], "ζ = 1/2": [141, 141, 197, 197, 204, 217, 371, 371, 425, 564, 564, 621]}}, "density_of_states": {"bin_width_cm-1": 40, "percent_of_modes": [0, 0, 3, 8, 13, 15, 10, 0, 0, 8, 17, 0, 0, 3, 17, 5]}, "mean_frequency_cm-1": 346, "mean_frequency_by_element_cm-1": {"Zr": 216, "Ti": 195, "N": 486}, "debye_temperature_of_the_mean_frequency_K": 664, "widest_gap_cm-1": 105, "branch_groups": [{"branches": 6, "range_cm-1": [0, 278], "kinetic_energy_percent": {"Ti": 49, "Zr": 48}}, {"branches": 3, "range_cm-1": [371, 436], "kinetic_energy_percent": {"N": 97}}, {"branches": 3, "range_cm-1": [541, 632], "kinetic_energy_percent": {"N": 97}}], "zero_point_energy_meV_per_atom": 64.4, "vibrational_free_energy_meV_per_atom": {"50 K": 64, "100 K": 63, "200 K": 55, "298 K": 40, "600 K": -44, "1000 K": -211}, "vibrational_entropy_J_per_K_mol_atoms": {"50 K": 0.6, "100 K": 3.6, "200 K": 11.5, "298 K": 18.5, "600 K": 33.7, "1000 K": 45.9}, "isochoric_heat_capacity_J_per_K_mol_atoms": {"50 K": 1.9, "100 K": 7.5, "200 K": 15.4, "298 K": 19.4, "600 K": 23.3, "1000 K": 24.3}, "isochoric_specific_heat_at_298_K_J_per_g_K": 0.465, "mean_on_site_force_constant_N_per_m": {"Zr": 283, "Ti": 118, "N": 204}, "rms_displacement_along_one_axis_at_298_K_Å": {"Zr": 0.05, "Ti": 0.074, "N": 0.062}, "rms_displacement_along_one_axis_at_0_K_Å": {"Zr": 0.031, "Ti": 0.045, "N": 0.052}, "rms_displacement_by_axis_at_298_K_Å": {"Zr": {"c": 0.053, "perpendicular to c": 0.048}, "Ti": {"c": 0.063, "perpendicular to c": 0.079}, "N": {"c": 0.061, "perpendicular to c": 0.062}}}, "structure": {"cell": {"a": 3.141, "c": 4.427}, "sites": [["Zr", "1a", 0, 0, 0], ["Ti", "1d", 0.5, 0.5, 0.5], ["N", "1b", 0, 0, 0.5], ["N", "1c", 0.5, 0.5, 0]], "relaxed_in": "r²SCAN", "starting_structure": "an ordered model of a disordered alloy, made by putting other elements into a structure from the Materials Project or the Crystallography Open Database and relaxing it with the learned potential PET-OMat"}, "ground_state": {"method": "r²SCAN", "program": "dft", "energy_above_hull_meV_per_atom": 87, "magnetic_order": "none"}, "notes_on_the_results": {"notes": ["For the interpolation, each force constant is shared among its pair's periodic images, with weights that fall as the seventh power of their distance, and the shares are then adjusted to meet Born and Huang's conditions of rotational invariance and zero stress. That leaves the modes at the superlattice's own wavevectors as they were calculated.", "The zone's boundary is listed only where a wave doubles the cell. The softest mode there has 82% of its kinetic energy on Ti and 18% on Zr, and moves the atoms mostly perpendicular to c. Ti moves furthest.", "The dispersion's lines are in the reciprocal axes of the conventional cell, and run from Γ up to the wave that doubles the primitive cell. A point with * is interpolated, which is least sure for the lowest branches, and can make a real mode imaginary, or an imaginary one real.", "The remaining notes are on the crystal's structure and ground state.", "Another structure of this formula, one from the Materials Project in space group R-3m, lies 27 meV per atom below the crystal."]}, "run_times": {"this_property": ["r²SCAN single point (4 atoms, 4,000 k-points): 11 s on 4 vCPUs (AMD EPYC).", "r²SCAN single point, 30 runs: from 12 s (4 atoms, 4,000 k-points) to 68 s (16 atoms, 1,000 k-points) on 16 vCPUs (AMD EPYC), summing to 19 min.", "phonopy, phonon spectrum and thermal properties from given force constants (4 atoms): 2 s on 4 vCPUs (AMD EPYC).", "phonopy, phonon spectrum and thermal properties from given force constants (4 atoms): 1 s on 1 vCPU (Intel Xeon).", "phonopy, phonon density of states from given force constants (4 atoms): 1 s on 1 vCPU (Intel Xeon).", "phonopy, phonon dispersion from given force constants (4 atoms): 1 s on 1 vCPU (Intel Xeon).", "Together these used 5.0 vCPU-hours."]}}